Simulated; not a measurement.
{"step": "Hf(HCl)Cp(NH)Cl2* → HfCp(NH)Cl2* + HCl*", "abbreviations": {"Cp": "cyclopentadienyl, C5H5"}, "face": "HfN(100)", "about": "Part of a network of reactions for the thermal atomic layer deposition of HfN on itself. The slab was cut from the crystal at rev-vdW-DF2's lattice (a = 4.529 Å), and is 6.9 Å thick, with its lowest 50% of atoms held and Hf and N outermost. In rev-vdW-DF2 it had the lowest surface energy of 6 endings with the film's own formula, of 6 low-index faces that aren't polar, each in its smallest cell. In rev-vdW-DF2's tests of this slab with Cl, CO and an adatom, a finer k-mesh than the energies' moved an energy of adsorption by up to 0.02 eV (1.1%), a wider cell (where the site was the same) by 0.01 eV (0.6%), and more held layers by 0.07 eV (3.0%), where the percentages are of those energies' mean size. Its low work function can bring the program's warning of density in the vacuum, but 7.5 Å more vacuum moved the energies of NH₃, NH₂ and Br by at most 0.001 eV (0.1% of their binding). Vibrations are taken on a rigid slab, so by the reduced mass the stretch of a bond to one of its N, other than H's, can be a quarter or more too low.", "method": "Plane-wave PAW DFT in our DFT code. rev-vdW-DF2 made the structures and vibrations, from starts that learned potentials proposed, and r²SCAN+rVV10, optB88-vdW and RPBE are single points on those structures. optB88-vdW is close kin to rev-vdW-DF2, so their agreement shows little, and RPBE has no dispersion, so it binds large fragments too weakly. A star marks what is adsorbed. Each fragment is alone in its cell on a clean face, where a film that grows is crowded and rough. Energies are electronic, with no zero-point energy unless they say so. The slab is Hf60N60, with its lowest 60 atoms held, in a cell of 1.54 nm² by 27.5 Å, with a dipole correction. Its k-mesh is 2×2 shifted for structures and 3×3 shifted for energies, which are extrapolated from a Gaussian smearing of 0.2 eV. Each energy had a search for lower electronic states. rev-vdW-DF2's also tested for a magnet, and the other methods have spin only where it found one. Wavenumbers are with the slab held still, so by the reduced mass the stretch of a bond to one of its atoms is too low, by up to about half where that atom is much the lighter. Reactants and products are each at their lowest found, and apart, from runs that aren't among those timed here. Atoms count as bonded within 1.22 times the sum of their covalent radii plus 0.1 Å, and hollows of different stacking aren't told apart.", "search": "The learned potential PET-MAD began 18 scans and 40 guesses with the bonds half made, and refined the lowest, which it also tried at 24 other places. Another learned potential climbed from 32 copies of the lowest tops. A second search began from a low pose of Hf(HCl)Cp(NH)Cl2* that DFT had relaxed. DFT tried 4 of the lowest paths, and a lower one may exist. Moves between sites and conformers are taken to be faster than the step. One calculator jumped between all these structures, which is the likely cause of any warning on its trajectory's energy.", "known_errors": ["Against 15 barriers of small molecules on Ru, Rh, Ir and NiAl, derived from measurements (three are those of functionals that match molecular beams, one of them RPBE), the mean absolute error was 0.41 eV (46% of the mean size) in rev-vdW-DF2, 0.50 (55%) in r²SCAN+rVV10, 0.35 (39%) in optB88-vdW and 0.16 (18%) in RPBE. On average rev-vdW-DF2 put the 7 from the gas 0.56 eV (77%) too low, the 5 splittings on the surface 0.29 eV (31%) too low and the 3 recombinations 0.28 eV (22%) too high. In rev-vdW-DF2, 29 differences between them of over 0.2 eV (0.87 on average) were 58% off, and 86% had the right sign. So rev-vdW-DF2 missed our pass mark (0.2 eV and 25%, with differences under 50% off and 85% right in sign). RPBE met it. Trends between faces are barely tested. No measured case had a halogen, a precursor or a large ligand, or was on Mo or a silicide.", "In all 26 whole reactions that were checked against tabulated enthalpies (of metal halides, carbonyls and RuO₄), all four methods put the way from the gaseous precursor to the film too far uphill, by a mean 1.6 to 1.9 eV a molecule (47% to 57% of the mean size). Their spread doesn't show this error, and how it's shared among the steps is unknown.", "A random 162 steps were searched again on PET-MAD alone, about three times as hard and from another seed. In rev-vdW-DF2 its top was over 0.1 eV lower (about 14% of a typical barrier) in 24, and that much higher in 11. Only 10 of the lower ones were converged saddles that lead to the products, and those were at most 0.5 eV lower.", "As a test of the program alone, VASP made r²SCAN+rVV10 single points on the same structures for 1099 steps of smaller fragments without spin. Its barriers differed from our DFT code's by a mean 0.004 eV (0.6% of their mean size), and by at most 0.03."], "outcome": "On the lowest proposed path DFT couldn't converge this step's saddle, so the barrier is only an estimate, which may be too high or too low. The top is no stationary point: DFT relaxed it with its reacting coordinates held where PET-MAD's path was highest, and with springs on any other bond within the adsorbate that was about to part. ", "in_rev-vdW-DF2": {"apart": {"Hf(HCl)Cp(NH)Cl2*": "Hf to 4 Hf and 1 N; C to 1 Hf (×3); Cl to 1 Hf (×2); N to 1 Hf", "HfCp(NH)Cl2*": "Hf to 4 Hf and 1 N; C to 1 Hf; Cl to 1 Hf (×2); N to 1 Hf"}, "at_the_top": {"bonds_to_the_slab_Å": {"Hf1–N(s)": [2.11], "Hf1–Hf(s)": [3.04, 3.05, 3.27, 3.39], "C6–Hf(s)": [2.76], "C8–Hf(s)": [2.37], "C10–Hf(s)": [2.79], "Cl14–Hf(s)": [2.63], "Cl15–Hf(s)": [2.64], "N16–Hf(s)": [2.14]}, "own_bonds_Å": {"C2–C4": 1.42, "C4–C6": 1.42, "Hf1–C8": 2.49, "C6–C8": 1.49, "Hf1–H9": 2.1, "C8–H9": 1.17, "C2–C10": 1.42, "C8–C10": 1.49, "Cl12–H13": 1.3, "Hf1–Cl14": 2.6, "Hf1–Cl15": 2.59, "Hf1–N16": 1.98}, "bader_charge_e": -1.69, "bader_charges_e": {"Hf1": 1.97, "C2": -0.12, "C4": -0.12, "C6": -0.21, "C8": -0.43, "C10": -0.21, "Cl12": -0.33, "Cl14": -0.72, "Cl15": -0.73, "N16": -1.44}, "work_function_eV": {"clean": 2.87, "with_it": 3.64}, "d_band_centre_of_the_bonded_atoms_when_clean_eV": 1.44, "largest_move_of_a_slab_atom_Å": 0.24, "wavenumbers_cm-1": "13i 22 59 75 80 86 99 125 159 161 171 174 186 193 206 221 225 252 264 299 330 420 459 565 596 601 640 683 685 717 790 792 830 891 909 1013 1032 1043 1114 1156 1225 1344 1370 1376 2151 2693 3067 3070 3085 3100 3425", "structure_Å": "Hf1 0.00 0.00 2.17; C2 -4.48 1.76 2.57; H3 -5.54 1.66 2.81; C4 -3.75 2.97 2.56; H5 -4.16 3.96 2.79; C6 -2.38 2.68 2.35; H7 -1.55 3.35 2.58; C8 -2.18 1.20 2.34; H9 -1.57 0.85 3.28; C10 -3.58 0.68 2.37; H11 -3.79 -0.36 2.61; Cl12 1.03 -2.81 5.78; H13 1.35 -2.52 4.55; Cl14 2.11 -1.45 2.59; Cl15 -1.28 -2.21 2.61; N16 1.10 1.65 2.22; H17 1.63 2.20 2.89; Hf(s) -1.88 1.00 0.00; Hf(s) 1.32 1.80 0.10; Hf(s) -1.05 -2.19 -0.02; Hf(s) 2.14 -1.42 -0.04; N(s) 0.14 -0.19 0.07; Hf(s) -2.59 4.03 -0.04; Hf(s) -4.88 0.21 -0.05"}}, "notes": ["HCl* has no energy, as it relaxed to Cl* + H*.", "Whatever has over nine atoms other than H is in a wider cell than the rest. Each energy is taken against its own cell's clean slab."], "doubts": ["Some of these results are doubtful; see the notes after them."], "notes_on_the_results": {"doubts": ["Hf(HCl)Cp(NH)Cl2* has a ring that lies on the slab, and holds its Hf by only one carbon, so it's well on the way to splitting.", "No minimum was found for HCl on this face, so the barrier leaves out the products. With HCl as a gas they lie 0.49 eV above the reactants in rev-vdW-DF2, and 0.30 eV above this top, so freeing it takes at least that much more."]}, "run_times": ["a search for a fragment's poses with the learned potential PET-MAD (137 atoms): 1,806 s on 16 vCPUs (Intel Xeon).", "a search for a step's saddles with the learned potential PET-MAD, 2 runs (137 atoms): 2,404 to 3,112 s each on 16 vCPUs (AMD EPYC).", "rev-vdW-DF2 search for a saddle and its ends in our DFT code, with the learned potential PET-MAD choosing the steps, 2 runs (137 atoms): 4,033 to 9,265 s each on 16 vCPUs (Intel Xeon).", "rev-vdW-DF2 relaxation of a slab in our DFT code (120 atoms): 125 s on 16 vCPUs (AMD EPYC).", "a run of our DFT code that needed more memory, 2 runs (120 to 137 atoms): 345 to 473 s each on 16 vCPUs (AMD EPYC, Intel Xeon).", "rev-vdW-DF2 single point on a slab in our DFT code, with a search for lower electronic states, 2 runs (120 to 137 atoms): 1,010 to 1,102 s each on 32 vCPUs (Intel Xeon).", "r²SCAN+rVV10 single point on a slab in our DFT code, with a search for lower electronic states, 2 runs (120 to 137 atoms): 605 to 994 s each on 16 vCPUs (AMD EPYC, Intel Xeon).", "optB88-vdW single point on a slab in our DFT code, with a search for lower electronic states, 2 runs (120 to 137 atoms): 190 to 323 s each on 16 vCPUs (AMD EPYC, Intel Xeon).", "RPBE single point on a slab in our DFT code, with a search for lower electronic states, 2 runs (120 to 137 atoms): 160 to 226 s each on 16 vCPUs (AMD EPYC, Intel Xeon).", "rev-vdW-DF2 single point on a slab in our DFT code, with a search for lower electronic states (120 atoms): 122 s on 16 vCPUs (AMD EPYC).", "searches for saddles and their ends with a learned potential, and not DFT (137 atoms): 22 s on one shared H100.", "rev-vdW-DF2 force constants of an adsorbate by finite differences in our DFT code, 3 runs (137 atoms): 1,308 to 3,150 s each on 16 vCPUs (AMD EPYC, Intel Xeon)."]}